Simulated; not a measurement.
{"series": "P in place of Au at the dislocations of Au", "what_changes": "the dislocation", "about": "These values are gathered from the members' own records, and the series may have further members that aren't given here. A pair of members is compared in the methods that have both. The methods disagree on it if two put it in opposite orders, each by more than any stated margin, and it's otherwise too close to tell if one is within that margin. Signs are counted likewise. A percentage is null where the mean size is within the margin. Agreement between methods doesn't show that they're right.", "quantities": [{"quantity": "the binding energy at the best place found, in eV (positive for attraction)", "methods_and_checks": ["Plane-wave PAW DFT, on periodic arrays of dislocations 1 to 4 nm apart. PBEsol relaxed the structures, or RPBE those of Fe, Co and Ni, and the other methods are single points. This kind of calculation narrowly missed its check against measurements. r²SCAN gave 9 of 13 bindings within a factor of 1.5 (median error 18%), while H in Al, N in Fe, O in Ta and Ag in Al were 36 to 70% too weak. Differences between like cases had 13 of 16 signs right, but a median error of 53%, where 50% was allowed. That covers only the hosts Al, Fe, Ni, Cu, Ag, Ta and W."], "members": [{"member": "1/2⟨110⟩ 60° dislocation", "note": "Its record lists doubts.", "RPBE": 0.2}, {"member": "1/2⟨110⟩ edge dislocation", "note": "Its record lists doubts."}]}]}